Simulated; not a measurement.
{"formula": "CaAg2RhF8", "space_group": "P2/m", "property": "dielectric response", "method": {"name": "PBEsol+U (U = 5 eV on Ag and 3.5 eV on Rh) perturbation theory, at 0 K, in its magnetic order", "program": "dft", "known_error": "In our tests of PBEsol on magnetic insulators, nearly all with a U, the electronic permittivity was typically 17% above the measured one (17 crystals, whose mean errors ran from 5 to 40%), and the static one typically 15% off, mostly too high, and at worst by about 43% (19, many measured at room temperature), but no tested crystal had a moment on a 4d or 5d metal."}, "notes": ["HSE06, or a U, can also open a gap in a crystal that is really a metal, and an insulator's response then doesn't apply to it.", "The indices and the reflectance, at normal incidence, hold well below the gap and above the vibrations, and the polarisability is by Clausius and Mossotti's relation. A single permittivity is a mean over directions, and the single index and the reflectance follow from the mean electronic permittivity. The principal indices are listed lowest first, and the birefringence is their spread.", "Tensors have x along a and y in the plane of a and b, and a Born tensor is that of the atom at its site's listed position, with a row for each direction of the field. An element's sites are numbered in the structure's order.", "The listed frequencies are harmonic, at Γ and transverse, with each degenerate set given once, and a negative one is imaginary. Stability away from Γ wasn't calculated.", "The remaining notes are on the crystal's structure and ground state.", "Without a U, r²SCAN can turn an insulating oxide or halide with moments into a metal.", "r²SCAN can give a metal moments that are too large, or that the real one lacks, and can choose the wrong order."], "caution": "Some of these results are doubtful; see the notes after them.", "structure": {"cell": {"a": 4.453, "b": 6.952, "c": 5.452, "beta": 96.82}, "sites": [["Ag", "2i", 0, 0.2568, 0], ["Ca", "1g", 0.5, 0, 0.5], ["Rh", "1h", 0.5, 0.5, 0.5], ["F", "2m", 0.063, 0, 0.2524], ["F", "2n", 0.1187, 0.5, 0.2815], ["F", "4o", 0.4026, 0.2826, 0.7121]], "relaxed_in": "r²SCAN", "starting_structure": "a calculated one from the Alexandria database"}, "values": {"static_permittivity": null, "electronic_permittivity": 3.26, "ionic_permittivity": null, "refractive_index": 1.81, "principal_refractive_indices": [1.678, 1.779, 1.952], "birefringence": 0.274, "reflectance_below_the_gap": 0.083, "electronic_polarisability_Å3_per_formula_unit": 19.2, "static_permittivity_tensor": null, "electronic_permittivity_tensor": [[3.2, 0, 0.48], [0, 3.16, 0], [0.48, 0, 3.43]], "born_charges_e": [{"site": "Ag", "mean": 1.42, "tensor": [[1.13, 0, 0.21], [0, 1.5, 0], [-0.02, 0, 1.63]]}, {"site": "Ca", "mean": 2.48, "tensor": [[2.29, 0, 0.53], [0, 3.1, 0], [0.61, 0, 2.06]]}, {"site": "Rh", "mean": 3.37, "tensor": [[3.36, 0, 0.79], [0, 3.2, 0], [0.68, 0, 3.54]]}, {"site": "F1", "mean": -1.31, "tensor": [[-1.13, 0, -0.5], [0, -1.55, 0], [-0.48, 0, -1.27]]}, {"site": "F2", "mean": -1.04, "tensor": [[-1.34, 0, -1.06], [0, -0.35, 0], [-0.77, 0, -1.43]]}, {"site": "F3", "mean": -0.99, "tensor": [[-0.74, -0.4, 0.35], [-0.22, -1.38, 0.33], [0.31, 0.55, -0.87]]}], "infrared_active_frequencies_cm-1": [-24, 79, 81, 98, 115, 175, 192, 206, 212, 256, 261, 285, 290, 327, 376, 543, 557, 572], "permittivity_that_each_adds": null, "other_optical_frequencies_cm-1": [-498, 40, 70, 76, 89, 117, 141, 194, 208, 216, 250, 285, 395, 511, 559], "highest_polar_longitudinal_frequency_cm-1": 623}, "ground_state": {"method": "r²SCAN", "program": "dft", "energy_above_hull_meV_per_atom": 42, "magnetic_order": "ferromagnetic", "kind_of_order_is_decided_in_this_method": false}, "notes_on_the_results": {"notes": ["Those differ slightly, which adds to the error of any difference between the runs, and can by itself fail a check.", "In r²SCAN the gap is under 0.3 eV, so the crystal was relaxed again in PBEsol+U, with a U of 5 eV on Ag and 3.5 eV on Rh. These results are for that crystal, and the structure that is given is the one from which it began. The new cell is 11.5% larger, and its gap on the k-mesh is 0.47 eV.", "The least direct gap is only 0.46 eV in PBEsol+U, whose gaps are usually too narrow, so the electronic permittivity and the figures that grow with it may be too large. In our tests r²SCAN's ε∞ was 7% above measurement in GaAs, but 29% in Cu₂O, whose band edge has d states.", "The static permittivity is too unsure to count as a result. A vibration at Γ is imaginary, at 498i cm⁻¹, so in PBEsol+U the crystal would distort, unless zero-point motion or heat holds it. The ions' response holds only at a minimum. Moving the atoms along the vibration at 498i cm⁻¹ would lower the space group to P-1. From the electrons and the real vibrations alone, the static permittivity would be 6.68 along b, and from 4.46 to 7.37 in the plane of a and c, with a mean of 6.17. That leaves out a polar vibration that came out imaginary or at zero, so a real crystal's value may be far higher for a field along that vibration's dipole.", "The lowest optical vibration's kinetic energy is 99% F, and the highest one's 69% F and 31% Rh.", "By site, the lowest vibration's kinetic energy is 98% F3.", "In PBEsol+U the crystal relaxed again to an a axis 12% longer than the given structure's. So the given structure's own values may differ.", "The crystal has no gap in r²SCAN, and a separate run found one of 0.13 eV in HSE06. In our tests on eight semiconductors of Ru or Ir, HSE06's gaps were 0.3 eV wider than measured on average, and r²SCAN's were the nearer in six.", "With so narrow a gap the electronic permittivity can be far off.", "The structure's symmetry forbids piezoelectricity.", "The remaining notes are on the crystal's structure and ground state.", "The magnetic order is undecided, since the lowest states are too close to rank with confidence.", "The ground state's Fermi level lies about 0.4 eV below a gap of about 1.9 eV, with 1 hole between them for every 12 atoms."]}, "run_times": {"this_property": ["PBEsol+U single point, 5 runs (12 atoms, spin-polarised): from 5 s to 17 s (both of those: 36 k-points, light settings) on 4 vCPUs (AMD EPYC), summing to 45 s.", "PBEsol+U single point (12 atoms, 256 k-points, spin-polarised): 16 s on 16 vCPUs (Intel Xeon).", "PBEsol+U relaxation, 3 runs (12 atoms, spin-polarised): from 9 s (200 k-points, 2 steps) to 96 s (240 k-points, 16 steps) on 16 vCPUs, summing to 2.0 min.", "PBEsol+U search for the lowest filling of the orbitals (12 atoms, 16 k-points, spin-polarised, light settings): 44 s on 4 vCPUs (AMD EPYC).", "PBEsol+U single point (12 atoms, 36 k-points, spin-polarised, light settings): 13 s on 4 vCPUs (AMD EPYC).", "PBEsol+U single point with band energies, 2 runs (12 atoms, 200 k-points, spin-polarised): 14 s (bands at 17 k-points) and 25 s (bands at 213 k-points) on 16 vCPUs (Intel Xeon).", "PBEsol+U DFPT Γ-point phonons, permittivity and Born charges with their ground state (12 atoms, 200 k-points, 800-point k-mesh for the field's response in a reduced basis, spin-polarised): 31 min on 16 vCPUs (Intel Xeon).", "Together these used 9.3 vCPU-hours."]}}